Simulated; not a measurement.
{"formula": "Y4Rh9Si5", "space_group": "R-3m", "property": "phonon spectrum", "method": {"name": "harmonic phonons by finite displacements in r²SCAN", "program": "Our DFT code for the forces and phonopy 4.13 for the interpolation, with our own scripts for the force constants and sums", "known_error": "In our tests of r²SCAN, 11 of 136 crystals with a measured structure had an imaginary mode, and in 7 crystals whose lowest mode was at 20i to 73i cm⁻¹, VASP's lay within 9 cm⁻¹ of it."}, "notes": ["The force constants are from frozen waves at 4 distinct wavevectors, on a superlattice that is at least 11 Å across.", "The electrons are smeared by 0.15 eV, which weakens any anomaly that comes from the Fermi surface.", "The zone's boundary is listed only where a wave doubles the cell.", "In a metal an imaginary mode can depend on the functional: in our test on a compound without moments, one of about 70i cm⁻¹ in r²SCAN was a real 75 in PBEsol.", "The k-points can move a metal's low modes far: in our tests a denser mesh raised one by half in one metal, and made a large imaginary one real in another.", "The dispersion's lines are in the reciprocal axes of the conventional cell, and run from Γ up to the wave that doubles the primitive cell. A point with * is interpolated, which is least sure for the lowest branches, and can make a real mode imaginary.", "A negative frequency is an imaginary one.", "Wavevectors q are in the reciprocal axes of the conventional cell."], "caution": "Some of these results are doubtful; see the notes after them.", "structure": {"cell": {"a": 5.507, "c": 33.471}, "sites": [["Y", "6c", 0, 0, 0.3512], ["Y", "6c", 0, 0, 0.4489], ["Rh", "9d", 0.5, 0, 0.5], ["Rh", "18h", 0.1663, 0.8337, 0.9414], ["Si", "3a", 0, 0, 0], ["Si", "6c", 0, 0, 0.1118], ["Si", "6c", 0, 0, 0.2216]], "relaxed_in": "r²SCAN", "starting_structure": "a calculated one from the Materials Project"}, "values": {"has_imaginary_modes": true, "most_imaginary_frequency_cm-1": -53, "most_imaginary_at": "q = (1/2, 0, 1/2)", "highest_frequency_cm-1": 459, "optical_frequencies_at_gamma_cm-1": [-11, -11, 70, 70, 75, 75, 83, 84, 87, 95, 102, 102, 103, 103, 112, 112, 113, 113, 129, 130, 130, 145, 153, 161, 161, 177, 185, 198, 198, 205, 205, 211, 229, 229, 235, 235, 252, 283, 287, 287, 295, 295, 307, 307, 322, 322, 344, 413, 421, 427, 459], "frequencies_at_zone_boundary_cm-1": {"q = (1/2, 0, 1/2)": [-53, 69, 71, 75, 81, 84, 85, 88, 94, 99, 102, 109, 111, 113, 116, 118, 123, 126, 126, 133, 136, 139, 141, 149, 150, 153, 157, 160, 178, 179, 182, 190, 208, 210, 212, 218, 223, 234, 237, 240, 253, 282, 291, 299, 300, 308, 310, 313, 320, 342, 414, 418, 422, 434], "q = (0, 1/2, 1)": [-23, 67, 71, 77, 79, 82, 82, 86, 94, 98, 98, 106, 115, 116, 120, 122, 122, 128, 129, 130, 132, 137, 141, 148, 148, 158, 160, 161, 170, 181, 186, 187, 206, 211, 214, 220, 226, 229, 240, 244, 254, 282, 291, 299, 302, 306, 307, 313, 323, 342, 412, 418, 423, 434], "q = (0, 0, 3/2)": [34, 34, 47, 47, 50, 50, 82, 84, 84, 85, 85, 86, 90, 94, 97, 97, 107, 107, 109, 109, 115, 115, 130, 130, 140, 163, 163, 168, 175, 186, 200, 200, 202, 202, 224, 229, 229, 240, 240, 240, 285, 286, 286, 295, 295, 306, 306, 322, 322, 345, 412, 423, 427, 458]}, "dispersion_cm-1": {"(ζ, 0, 0)": {"ζ = 0": [-11, -11, 0, 0, 0, 70, 70, 75, 75, 83, 84, 87, 95, 102, 102, 103, 103, 112, 112, 113, 113, 129, 130, 130, 145, 153, 161, 161, 177, 185, 198, 198, 205, 205, 211, 229, 229, 235, 235, 252, 283, 287, 287, 295, 295, 307, 307, 321, 321, 344, 413, 421, 427, 459], "ζ = 1/2*": [-47, 70, 72, 75, 80, 80, 84, 88, 94, 99, 104, 107, 112, 113, 116, 122, 124, 124, 127, 132, 136, 137, 141, 148, 149, 154, 157, 160, 176, 179, 183, 189, 208, 210, 213, 218, 223, 233, 238, 240, 253, 282, 291, 300, 300, 308, 309, 313, 321, 342, 413, 418, 422, 434], "ζ = 3/4*": [-24, 40, 54, 62, 71, 82, 83, 88, 90, 93, 97, 104, 105, 107, 113, 113, 115, 116, 123, 123, 125, 127, 128, 131, 135, 155, 155, 159, 175, 183, 193, 197, 202, 204, 221, 221, 228, 238, 239, 242, 272, 284, 291, 293, 295, 306, 308, 321, 323, 343, 412, 421, 424, 448], "ζ = 3/2": [-23, 67, 71, 77, 79, 82, 82, 86, 94, 98, 98, 106, 115, 116, 120, 122, 122, 128, 129, 130, 132, 137, 141, 148, 148, 158, 160, 161, 170, 181, 186, 187, 206, 211, 214, 220, 226, 229, 240, 244, 254, 282, 291, 299, 302, 306, 307, 313, 323, 342, 412, 418, 423, 434]}, "(ζ, ζ, 0)": {"ζ = 0": [-11, -11, 0, 0, 0, 70, 70, 75, 75, 83, 84, 87, 95, 102, 102, 103, 103, 112, 112, 113, 113, 129, 130, 130, 145, 153, 161, 161, 177, 185, 198, 198, 205, 205, 211, 229, 229, 235, 235, 252, 283, 287, 287, 295, 295, 307, 307, 321, 321, 344, 413, 421, 427, 459], "ζ = 1/8*": [-31, -6, 45, 48, 80, 83, 84, 86, 87, 94, 95, 95, 102, 104, 106, 108, 113, 113, 118, 120, 125, 128, 131, 132, 145, 147, 153, 161, 176, 182, 193, 200, 201, 206, 215, 223, 228, 236, 236, 247, 273, 286, 290, 293, 294, 307, 308, 320, 323, 343, 413, 420, 424, 450], "ζ = 1/3*": [40, 66, 70, 77, 88, 91, 95, 101, 105, 105, 110, 111, 114, 114, 116, 119, 120, 122, 126, 126, 128, 131, 133, 144, 154, 156, 163, 169, 175, 175, 176, 182, 197, 218, 218, 219, 230, 239, 241, 242, 242, 285, 290, 300, 304, 305, 311, 312, 314, 342, 414, 416, 426, 427], "ζ = 1/2": [-23, 67, 71, 77, 79, 82, 82, 86, 94, 98, 98, 106, 115, 116, 120, 122, 122, 128, 129, 130, 132, 137, 141, 148, 148, 158, 160, 161, 170, 181, 186, 187, 206, 211, 214, 220, 226, 229, 240, 244, 254, 282, 291, 299, 302, 306, 307, 313, 323, 342, 412, 418, 423, 434]}, "(0, 0, ζ)": {"ζ = 0": [-11, -11, 0, 0, 0, 70, 70, 75, 75, 83, 84, 87, 95, 102, 102, 103, 103, 112, 112, 113, 113, 129, 130, 130, 145, 153, 161, 161, 177, 185, 198, 198, 205, 205, 211, 229, 229, 235, 235, 252, 283, 287, 287, 295, 295, 307, 307, 321, 321, 344, 413, 421, 427, 459], "ζ = 3/4*": [20, 20, 32, 32, 47, 61, 61, 81, 81, 83, 84, 87, 92, 99, 99, 105, 105, 110, 110, 114, 114, 123, 130, 130, 134, 162, 162, 166, 174, 186, 199, 199, 204, 204, 216, 229, 229, 238, 238, 247, 284, 287, 287, 295, 295, 306, 306, 322, 322, 345, 413, 422, 427, 459], "ζ = 3/2": [34, 34, 47, 47, 50, 50, 82, 84, 84, 85, 85, 86, 90, 94, 97, 97, 107, 107, 109, 109, 115, 115, 130, 130, 140, 163, 163, 168, 175, 186, 200, 200, 202, 202, 224, 229, 229, 240, 240, 240, 285, 286, 286, 295, 295, 306, 306, 322, 322, 345, 412, 423, 427, 458]}}, "density_of_states": {"bin_width_cm-1": 25, "percent_of_modes": [1, 2, 4, 12, 16, 11, 7, 6, 7, 8, 1, 7, 8, 2, 0, 0, 5, 2, 0], "percent_imaginary": 1.2}, "mean_frequency_cm-1": null, "zero_point_energy_meV_per_atom": null, "vibrational_entropy_J_per_K_mol_atoms": null, "isochoric_heat_capacity_J_per_K_mol_atoms": null}, "ground_state": {"method": "r²SCAN", "program": "our DFT code", "energy_above_hull_meV_per_atom": 27, "magnetic_order": "none"}, "notes_on_the_results": {"notes": ["The imaginary modes weren't calculated again with more k-points, although too few can make one where the bands are steep.", "There are imaginary modes at 3 of the 4 wavevectors that were calculated. The lowest calculated mode is 53i cm⁻¹ at q = (1/2, 0, 1/2). It has 57% of its kinetic energy on Rh, 23% on Si and 20% on Y. Si moves furthest. So the crystal, as calculated, would distort at 0 K, unless zero-point motion prevents it. Heat can make such a structure stable, which harmonic phonons can't show.", "The sums over the modes don't count as values, since they need every mode to be real. With every imaginary mode, which is 1.2% of all, taken as a real one of the same size, the sums over the zone give a mean frequency of 190 cm⁻¹, a zero-point energy of 35.4 meV per atom, and at 298 K an entropy of 32.3 and a heat capacity of 22.9 J/(K·mol of atoms). The lowest gap in the spectrum runs from 324 to 341 cm⁻¹."]}, "run_times": {"this_property": ["Our DFT code, r²SCAN single point, 62 runs: from 16 s (18 atoms, 392 k-points) to 5.2 min (36 atoms, 196 k-points) on 16 vCPUs, summing to 2.2 h.", "phonopy, phonon spectrum and thermal properties from given force constants (18 atoms): 2 s on 4 vCPUs (AMD EPYC).", "phonopy, phonon density of states from given force constants (18 atoms): 2 s on 4 vCPUs (AMD EPYC).", "phonopy, phonon dispersion from given force constants (18 atoms): 2 s on 4 vCPUs (AMD EPYC).", "Together these used 36 vCPU-hours."]}}